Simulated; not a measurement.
{"formula": "NbV2Al2", "space_group": "C2/m", "property": "Bader charges", "method": {"name": "r²SCAN, with Bader's analysis of the density", "program": "our DFT code", "known_error": "In our tests on over 100 crystals, our DFT code's and VASP's mean charges of an element differed by 0.01 e in the median, and by about 0.3 e at most, in perchlorates, where our DFT code's match a calculation with all the electrons."}, "notes": ["A Bader charge is not an oxidation state: in a salt it's usually smaller, and in an alloy it also counts how the atoms share the space.", "Our own script averages the atoms' charges, and gives any maximum of the density on a bond between two like atoms of a non-metal or metalloid to those atoms.", "Electrons between the atoms, as in an electride, count as an atom's unless the density has a maximum there."], "caution": "The crystal's structure or ground state is in some doubt; see the notes after the results.", "values": {"mean_charges_e": {"Nb": -0.1, "V": 0.17, "Al": -0.12}, "mean_basin_volumes_Å3": {"Nb": 18.1, "V": 13.6, "Al": 15.4}}, "structure": {"cell": {"a": 9.427, "b": 3.284, "c": 6.738, "beta": 133.1}, "sites": [["Nb", "2a", 0, 0, 0], ["V", "4i", 0.3917, 0, 0.6126], ["Al", "4i", 0.1826, 0, 0.7751]], "relaxed_in": "r²SCAN", "starting_structure": "a calculated one from the Alexandria database"}, "ground_state": {"method": "r²SCAN", "program": "our DFT code", "energy_above_hull_meV_per_atom": 129, "magnetic_order": "antiferromagnetic", "kind_of_order_is_decided_in_this_method": false}, "notes_on_the_results": {"notes": ["The remaining notes are on the crystal's structure and ground state.", "The magnetic order is undecided, since the lowest states are too close to rank with confidence. Only some starts reach its moments, and DFT often gives such a metal moments that the real one lacks, so this one's may not be real."]}, "run_times": {"this_property": ["Our DFT code, r²SCAN single point with Bader charges (5 atoms, 1,176 k-points, spin-polarised): 46 s on 16 vCPUs (AMD EPYC)."]}}